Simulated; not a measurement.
{"formula": "RhRuO4", "space_group": "Cmmm", "property": "electric field gradients and quadrupole couplings", "method": {"name": "r²SCAN", "program": "dft", "known_error": "In our tests on 74 crystals, none a known magnet or with a U, 83 quadrupole couplings lay typically 10% from the measured ones, but small ones can be far off, and in four salts with nearly degenerate d orbitals Fe's Mössbauer splittings were mostly 1.6 to 3 times too large."}, "notes": ["The gradients are for atoms at rest. Vzz is the tensor's principal value of largest size. A coupling is the size of eQVzz/h, for the isotope's tabulated quadrupole moment Q (Stone, IAEA, INDC(NDS)-0833, 2021). A site's number counts its element's sites in the structure's order.", "The gradients are those of the magnetic state, whose order, uneven filling of the orbitals or slight distortion can give a site a gradient or an asymmetry that the structure's symmetry forbids. Where it makes a site's atoms differ, the largest is given. An NQR line leaves out the hyperfine field of that order, which would split it.", "The remaining notes are on the crystal's structure and ground state.", "Without a U, r²SCAN can turn an insulating oxide or halide with moments into a metal.", "r²SCAN can give a metal moments that are too large, or that the real one lacks, and can choose the wrong order."], "caution": "Some of these results are doubtful; see the notes after them.", "structure": {"cell": {"a": 6.305, "b": 6.386, "c": 3.1}, "sites": [["Rh", "2a", 0, 0, 0], ["Ru", "2c", 0.5, 0, 0.5], ["O", "4h", 0.1979, 0, 0.5], ["O", "4i", 0, 0.3099, 0]], "relaxed_in": "r²SCAN", "starting_structure": "a calculated one from the Open Quantum Materials Database"}, "values": {"sites": {"Rh": {"Vzz_1e21_V_per_m2": -2.34, "asymmetry": 0.25}, "Ru": {"Vzz_1e21_V_per_m2": -15.7, "asymmetry": 0.67, "isotope": "101Ru", "quadrupole_coupling_size_MHz": 174, "highest_NQR_line_MHz": 48.7}, "O1": {"Vzz_1e21_V_per_m2": -5.42, "asymmetry": 0.13, "Vzz_axis": "along b", "isotope": "17O", "quadrupole_coupling_size_MHz": 3.35, "highest_NQR_line_MHz": 1.0}, "O2": {"Vzz_1e21_V_per_m2": -5.03, "asymmetry": 0.73, "Vzz_axis": "along a", "isotope": "17O", "quadrupole_coupling_size_MHz": 3.11, "highest_NQR_line_MHz": 0.861}}}, "ground_state": {"method": "r²SCAN", "program": "dft", "energy_above_hull_meV_per_atom": 0, "magnetic_order": "antiferromagnetic"}, "notes_on_the_results": {"notes": ["By Löwdin's projections, O1's p orbital along the axis of Vzz holds 1.68 electrons, and the two across it 1.57 each on average; O2's p orbital along the axis of Vzz holds 1.68 electrons, and the two across it 1.58 each on average. These counts move charge from anions to cations, so they compare only between sites with like neighbours, and to about 0.03 electron. In our tests an imbalance of under 0.2 electron followed the gradient poorly.", "At Rh and Ru, a coarser mesh of k-points may change the gradient by up to a quarter, or by 0.04 × 10²¹ V/m² where it is small.", "The remaining notes are on the crystal's structure and ground state.", "The ground state leaves out spin–orbit coupling, which is strong on Ru, and can change or remove the moments, and with them the order and any gap."]}, "run_times": {"this_property": ["r²SCAN single point with electric field gradients, 2 runs (12 atoms, spin-polarised): 19 s (9×9×9 k-mesh) and 26 s (1,536 k-points) on 16 vCPUs (AMD EPYC).", "r²SCAN single point (12 atoms, 720 k-points, spin-polarised): 15 s on 16 vCPUs (AMD EPYC).", "Together these used 16 vCPU-minutes."]}}